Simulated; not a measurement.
{"formula": "Ni2CoGa", "space_group": "C2/m", "property": "relaxed structure and formation energy", "method": {"name": "r²SCAN", "program": "dft", "known_error": "On magnetic metals in our tests, it missed measured formation enthalpies by 0.08 eV per atom and volumes by 2% on average. Its competing phases and elements may have used any of our builds. Put on one zero, their energies agreed within 0.13 meV per atom in nine of ten, but about one magnetic run in fifty ended in another state."}, "notes": ["A learned potential took the relaxation's first steps, and DFT finished it. No distortion of lower symmetry was looked for, except any that an order of spins or orbitals brings, so the crystal may be unstable against one.", "The hull is built from a list of measured and predicted phases of these elements, in the same method. Most of those were relaxed by a learned potential and then loosely by DFT, which in a few left the potential's cell as it was.", "In our tests the cohesive energies of 22 transition metals missed by 0.4 eV per atom on average, and a compound carries its elements' errors in proportion.", "The states at the Fermi level are averaged over about 0.1 eV.", "A label such as Ni1 counts that element's sites, in the structure's order.", "r²SCAN puts the magnetic metals Cr, Fe and Co too low in energy beside many of their compounds, so one that has been made can seem unstable, most of all where that element is among its competing phases. In our tests, the formation energies of CoSb, Co₂P, Zr₂Co, HfCo₂, FeGe, FeSi and Cr₃Si lay about 0.1 to 0.2 eV per atom above measured ones, but those of Pt's alloys with Cr or Fe (CrPt₃, FePt, FePt₃ and Fe₃Pt) lay about as far below.", "r²SCAN can give a metal moments that are too large, or that the real one lacks, and can choose the wrong order."], "values": {"formation_energy_eV_per_atom": -0.167, "energy_above_hull_meV_per_atom": 83, "cohesive_energy_eV_per_atom": 4.38, "band_gap_eV": 0.0, "states_at_fermi_level_per_eV_per_atom": 0.63, "unenhanced_sommerfeld_coefficient_mJ_per_K2_per_mol_of_atoms": 1.49, "density_g_per_cm3": 9.09, "volume_Å3_per_atom": 11.23, "magnetic_order": "ferromagnetic", "kind_of_order_is_decided_in_this_method": true, "net_moment_μB_per_formula_unit": 2.28, "dimensions_of_bonding": 3, "is_polar": false, "nearest_neighbours_Å": {"Co–Co": 2.42, "Ni–Ga": 2.47, "Ni–Ni": 2.49}, "neighbours": {"Ni1": "2 Ni at 2.49 Å, 6 Co (2 at 2.50 and 4 at 2.52 Å) and 4 Ga at 2.53 Å [cuboctahedron]", "Ni2": "4 Ga at 2.48 Å, 6 Ni (4 at 2.51 and 2 at 2.58 Å) and 2 Co at 2.55 Å [cuboctahedron]", "Ni3": "4 Ga (3 at 2.47 and 1 at 2.52 Å), 6 Ni at 2.49 to 2.58 Å and 2 Co at 2.51 Å [cuboctahedron]", "Co": "2 Co at 2.42 Å, 6 Ni at 2.50 to 2.55 Å and 4 Ga (1 at 2.55 and 3 at 2.56 Å) [cuboctahedron]", "Ga": "8 Ni at 2.47 to 2.53 Å and 4 Co (1 at 2.55 and 3 at 2.56 Å) [cuboctahedron]"}, "shortest_distances_of_other_pairs_Å": {"Ga–Ga": 3.49}, "lowest_mixture_of_other_formulas": [{"formula": "Ni2Ga", "space_group": "Pmma", "share_of_atoms": 0.75, "formation_energy_eV_per_atom": -0.333, "structure_is_by_analogy": true}, {"formula": "Co", "share_of_atoms": 0.25}], "energy_above_that_mixture_meV_per_atom": 83}, "structure": {"cell": {"a": 8.045, "b": 3.521, "c": 7.113, "beta": 116.84}, "sites": [["Ni", "2a", 0, 0, 0], ["Ni", "2c", 0, 0, 0.5], ["Ni", "4i", 0.2515, 0, 0.369], ["Co", "4i", 0.2495, 0, 0.8828], ["Ga", "4i", 0.4904, 0, 0.7404]], "relaxed_in": "r²SCAN", "before_relaxation": {"source": "a calculated one from the Alexandria database", "space_group": "C2/m", "cell": {"a": 7.945, "b": 3.616, "c": 7.222, "beta": 117.26}, "sites": [["Ni", "2a", 0, 0, 0], ["Ni", "2c", 0, 0, 0.5], ["Ni", "4i", 0.2511, 0, 0.3709], ["Co", "4i", 0.249, 0, 0.8809], ["Ga", "4i", 0.4935, 0, 0.7447]]}}, "notes_on_the_results": {"notes": ["The formation energy is relative to ferromagnetic fcc Ni, ferromagnetic fcc Co (lower in r²SCAN than its usual form) and α-Ga.", "Another structure of this formula, one built by analogy with a form of Ni₂MnGa, in space group I4/mmm, lies 17 meV per atom below the crystal. That structure has a formation energy of −0.184 eV per atom and 11.2 Å³ per atom, and is listed with 4 atoms in its primitive cell. On its own mesh of k-points, that structure's gap is zero in r²SCAN."]}, "run_times": {"relaxation_and_ground_state": ["The learned potential PET-OMat, first guess at the structure, which DFT may not use (8 atoms): 7 s on 4 vCPUs (AMD EPYC).", "r²SCAN single point, 8 runs (8 atoms): from 14 s (120 k-points, spin-polarised) to 44 s (400 k-points, spin-polarised, light settings) on 4 vCPUs (AMD EPYC), summing to 3.5 min.", "r²SCAN single point, 15 runs (spin-polarised): from 12 s (16 atoms, 200 k-points, light settings) to 82 s (32 atoms, 120 k-points, light settings) on 16 vCPUs (AMD EPYC), summing to 8.5 min.", "r²SCAN relaxation, 6 runs (spin-polarised): from 22 s (8 atoms, 400 k-points, 6 steps) to 2.5 min (32 atoms, 112 k-points, 6 steps) on 16 vCPUs (AMD EPYC), summing to 6.7 min.", "r²SCAN single point with band energies, 2 runs (8 atoms, 1,080 k-points, bands at 367 k-points, spin-polarised): 19 to 31 s each on 16 vCPUs (AMD EPYC).", "Together these used 4.5 vCPU-hours."]}}